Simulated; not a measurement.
{"what": "Modifying a surface, as before an etch: added Br, on bare Ge(100), with buckled dimers (p(2×2))", "coverage": "12 Br atoms in the cell, which is 9.4 per nm², or 3/2 for each (1×1) cell of the unreconstructed face", "series": "The coverage changes, through 2, 4, 6, 8, 10, 12 and 16 in the cell.", "method": "Plane-wave PAW DFT in our DFT code, with a smooth cutoff centred on 570 eV, a Γ-centred 3×3 mesh, a dipole correction, and Gaussian smearing of 0.02 eV, extrapolated to zero. Slabs and gases were relaxed in r²SCAN+rVV10. RPBE, rev-vdW-DF2 and HSE06 are single points on the r²SCAN+rVV10 structures and lattice, and of those only rev-vdW-DF2 has dispersion. The cell keeps the untreated lattice, so a modified layer can be strained. Energies have no zero-point, thermal or spin–orbit terms, and none is a barrier. Each slab's energy had a search for lower electronic states, spin-polarised ones included (a lighter one in HSE06). Each gas is the lowest of a few shapes, in each functional's own lowest spin, which needn't be the measured ground state.", "starting_surface": "Ge₅₆H₁₆, over 128.0 Å². The slab was cut from the bulk crystal, with 7 atomic layers and an H-capped back. The lowest 2 layers and their H are held. The p(2×2) buckling stands in for the real face's closely related c(4×2).", "search": "Basin hopping with short anneals, on the learned potentials PET-MAD-XS and PET-MAD-S (1.6), which have no spin, tried 12,187 structures, with the added atoms on the surface, in its bonds and beneath it. From the lowest, 200 more were tried on another learned potential. In at least one round the lowest there didn't count, as part of its layer had come off or stood too high. The lowest structures on like materials and with other added elements were also tried here, first on a learned potential. The structure shown was missed by this coverage's own search, and made from the lowest on a material with other elements of the same groups. The surface's own atoms could move, but none was added or lost. A structure didn't count if a molecule had come off, if two like added atoms had bonded, if one lay among the held atoms, or if it stood over 6 Å above the starting top. DFT calculated 21 of them and relaxed 17, with PET-MAD-S choosing the optimiser's steps. The lowest in this cell needn't be the real surface's form, nor one that it can reach.", "known_errors": "This kind's check against measurements passed for structures, and missed for energies and levels. In r²SCAN+rVV10, 25 bond lengths of adatoms on metals, Si and Ge were off by a mean 1.3% (0.03 Å), and the commonest site was right in all 30 layers, though for I on Ni(100) the lowest structure was a rebuilt one, and not the measured overlayer. It overbound H, O, Cl and I on metals by a mean 12% of the bond to the free atom (0.41 eV in 14 cases, against a mark of 8%), and by 28% in the four with a halogen. On those 14, rev-vdW-DF2 erred by 12% and RPBE by 5%. They take the lowest calculated coverage, which can be below the measured one. In r²SCAN+rVV10, eight changes of a work function, ionisation energy or electron affinity were off by a mean 38% (0.51 eV, against a mark of 25%), and 11 of 12 measured signs were right. The largest error was 87% (2.6 eV), for O on diamond, where the search found a rebuilt layer that the real surface needn't have. No binding energy was checked on a semiconductor. Against nine measured enthalpies of reactions among main-group gases, the bare electronic energies were off by a mean 2% (0.16 eV) in r²SCAN+rVV10, 8% in RPBE, 5% in rev-vdW-DF2 and 2% in HSE06. Against four of tungsten's fluorides, which also lack spin–orbit coupling, r²SCAN+rVV10 overbound by a mean 7% (0.9 eV). Removal energies haven't been checked against measurements, and aren't etch rates. They can jump by several eV between coverages, with how well the hole heals. Of about 1,600 whose remaining atoms another calculation also reached, a fifth were over 10% lower with the rest in its lowest known form. RPBE's removal energies can be far below the others'. In one test each on Si, TiN and HfO₂, relaxing the slabs in RPBE at its own volume raised them by 1, 5 and 19% (up to 0.65 eV), which closed under a fifth of that difference. A second search, twice as hard and from another seed, ended over 0.05 eV a cell above or below the first in 3 of 78 plain overlayers, and in 33 of 76 rebuilt layers. Those 33 differed by a median 3% of the mean reaction energy (0.04 eV), and four by over 10%. On the same structures and one k-point, VASP differed from our DFT code by a mean 0.7% in both 173 reaction energies (0.01 eV) and 100 removal energies (0.03 eV). Lower structures can still have been missed. A rebuilt layer's shift of levels depends on the structure that its search ended in, which all the methods share. In 76 such layers a second search moved it by a mean 22% (0.24 eV) in r²SCAN+rVV10, and by up to 2 eV, with a change of sign. It moved 78 plain overlayers' shifts by a mean 4%, and seven of those by 0.05 to 0.5 eV.", "lowest_structure_in_r²SCAN+rVV10": "Back bonds broken in the cell: 5. Added atoms that lie beneath a neighbour: 0. Atoms other than H, N, O, S and halogens that lie over 1.2 Å from the starting places that they best match: 2 Ge (up to 6.3 Å; 1 lifted by over 1.5 Å, and at most 3.7). New bonds among the surface's own atoms: 3 Ge–Ge.", "reaction_energies_eV (negative is downhill)": [{"reaction": "1/2 Br₂(g) → Br(surface)", "mean_from_the_starting_surface": {"r²SCAN+rVV10": -1.6, "RPBE": -1.06, "rev-vdW-DF2": -1.4, "HSE06": -1.35}, "methods_on_its_sign": "they agree", "mean_from_10_to_12_in_the_cell": {"r²SCAN+rVV10": -1.16, "RPBE": -0.63, "rev-vdW-DF2": -1.0, "HSE06": -0.9}}, {"reaction": "Br(g) → Br(surface)", "mean_from_the_starting_surface": {"r²SCAN+rVV10": -2.77, "RPBE": -2.18, "rev-vdW-DF2": -2.64, "HSE06": -2.49}, "methods_on_its_sign": "they agree"}, {"reaction": "HBr(g) → Br(surface) + 1/2 H₂(g)", "mean_from_the_starting_surface": {"r²SCAN+rVV10": -1.08, "RPBE": -0.59, "rev-vdW-DF2": -0.96, "HSE06": -0.81}, "methods_on_its_sign": "they agree"}], "taking_off_an_atom": {"about": "The energy to take one atom of the surface into the gas, alone or with ligands from within 5 Å. PET-MAD-S ranked up to 12 unlike atoms that have enough within that reach, mostly with only their own and the nearest others, and DFT relaxed what the easiest of those left behind. That had no further search, so each value is an upper bound on its reaction's energy in this cell. A lone atom was taken from a modified site. Bonds and moves are net changes, since a like atom can drop into the hole. Only these products were tried.", "from_this_surface": [{"leaves_as": "GeBr₃(g)", "its_unpaired_electrons_in_r²SCAN+rVV10": 1, "energy_eV": {"r²SCAN+rVV10": 2.09, "RPBE": 0.73, "rev-vdW-DF2": 1.81, "HSE06": 1.49}, "methods_on_the_sign": "they agree", "bonds_cut": {"Ge–Ge": 1}, "its_ligands": "It had 3 of its 3 ligands already.", "atoms_tried": 8, "largest_move_of_the_rest_Å": 0.22}, {"leaves_as": "GeBr₂(g)", "its_unpaired_electrons_in_r²SCAN+rVV10": 0, "energy_eV": {"r²SCAN+rVV10": 0.94, "RPBE": -0.12, "rev-vdW-DF2": 0.66, "HSE06": 0.41}, "methods_on_the_sign": "they disagree, though the two with dispersion agree", "bonds_cut": {"Ge–Ge": 1, "Ge–Br": 1}, "net_bonds_gained_by_the_rest": {"Ge–Br": 1}, "its_ligands": "It had 2 of its 2 ligands already.", "atoms_tried": 8, "largest_move_of_the_rest_Å": 2.11}, {"leaves_as": "GeBr₄(g)", "its_unpaired_electrons_in_r²SCAN+rVV10": 0, "energy_eV": {"r²SCAN+rVV10": 1.86, "RPBE": -0.07, "rev-vdW-DF2": 1.42, "HSE06": 0.94}, "methods_on_the_sign": "they disagree, though the two with dispersion agree", "bonds_cut": {"Ge–Ge": 1, "Ge–Br": 1}, "its_ligands": "It had 3 of its 4 ligands, and took 1 from other atoms.", "atoms_tried": 8, "largest_move_of_the_rest_Å": 0.44, "with_the_rest_in_its_lowest_known_form": {"about": "Another calculation reached a lower structure of the remaining atoms, by taking GeBr₂ off the surface with added Br (10 in the cell). Getting there from this one may take several hops, which weren't calculated.", "energy_eV": {"r²SCAN+rVV10": 0.55, "RPBE": -1.39, "rev-vdW-DF2": 0.3, "HSE06": -0.4}}}], "from_the_starting_surface": [{"leaves_as": "Ge(g)", "its_unpaired_electrons_in_r²SCAN+rVV10": 2, "energy_eV": {"r²SCAN+rVV10": 5.17, "RPBE": 4.04, "rev-vdW-DF2": 4.58, "HSE06": 4.93}, "methods_on_the_sign": "they agree", "bonds_cut": {"Ge–Ge": 3}, "atoms_tried": 4, "largest_move_of_the_rest_Å": 0.74}]}, "the_modified_layer": {"about": "All in r²SCAN+rVV10, as means over each group. For the surface's own atoms, two numbers are the values before and after the modification. Bonds are judged by distance. A back bond joins two of the starting surface's atoms, other than H and terminal groups, and counts as broken once it's 25% longer or another atom has gone into it. ICOHP (more negative for a stronger covalent bond, and not a bond energy) and the bond order ICOBI come from our DFT code's own, still provisional projection, and compare only between bonds of the same elements. Bader's charges are left out where their basins are in doubt. Löwdin's depend on the projection, and show only trends.", "added_atoms": [{"atoms": "12 Br, bonded to 1 Ge", "height_over_those_Å": 1.6, "Bader_charge_e": -0.42, "Löwdin_charge_e": -0.14, "Br–Ge": {"length_Å": 2.314, "range_Å": [2.3, 2.36], "ICOHP_eV": -5.74, "ICOBI": 0.9}}], "lowest_and_highest_added_atom_over_the_starting_top_Å": [-0.58, 3.96], "mean_distance_to_the_nearest_like_added_atom_Å": {"Br": 3.54}, "the_surface's_atoms": [{"atoms": "7 Ge, bonded to 1 Br of the added atoms", "rise_Å": 0.1, "Bader_charge_e": [0.03, 0.39], "change_of_Löwdin_charge_e": 0.16, "back_bonds_an_atom": {"before": 3.3, "kept": 2.7, "broken": 0.6, "new": {"Ge": 0.3}}, "kept_back_bonds": {"to": "Ge", "length_Å": [2.497, 2.474], "ICOHP_eV": [-4.84, -4.95], "ICOBI": [0.887, 0.829]}}, {"atoms": "1 Ge, bonded to 2 Br of the added atoms", "rise_Å": -0.22, "Bader_charge_e": [0.1, 0.75], "change_of_Löwdin_charge_e": 0.52, "back_bonds_an_atom": {"before": 3.0, "kept": 2.0, "broken": 1.0}, "kept_back_bonds": {"to": "Ge", "length_Å": [2.527, 2.474], "ICOHP_eV": [-4.56, -5.03], "ICOBI": [0.847, 0.827]}}, {"atoms": "1 lifted Ge, bonded to 3 Br of the added atoms", "rise_Å": 3.68, "Bader_charge_e": [0.03, 1.17], "change_of_Löwdin_charge_e": 0.41, "back_bonds_an_atom": {"before": 3.0, "kept": 0.0, "broken": 3.0, "new": {"Ge": 1.0}}}], "broken_back_bonds_in_the_cell": 5}, "levels_eV": {"about": "The edges are the highest filled and lowest empty levels on the mesh, from the vacuum over the top face. The whole slab's are often states of its untreated back, so the upper half's take only levels with a third or more of their weight above about the starting slab's middle, and can jump by 1 eV or more as a level crosses that share. They are a thin slab's, which may be surface states, and aren't the bulk's ionisation energy or electron affinity.", "edges": {"r²SCAN+rVV10": {"before": {"whole_slab": [-4.97, -4.65], "upper_half": [-4.97, -4.65]}, "after": {"whole_slab": [-6.29, -5.22], "upper_half": [-6.29, -5.22]}}, "HSE06": {"before": {"whole_slab": [-5.07, -4.41], "upper_half": [-5.07, -4.41]}, "after": {"whole_slab": [-6.53, -5.07], "upper_half": [-6.53, -5.07]}}}, "rise_of_the_vacuum_level_over_the_held_atoms'_potential": {"r²SCAN+rVV10": 1.21, "RPBE": 1.22, "rev-vdW-DF2": 1.24, "HSE06": 1.33}}, "other_structures": {"others_that_r²SCAN+rVV10_relaxed_to_within_0.01_to_0.2_eV_a_cell": 2}, "structure": {"about": "Relaxed in r²SCAN+rVV10, in Cartesian Å, and without its 48 deepest atoms.", "cell": [[11.313, 0.0, 0.0], [0.0, 11.313, 0.0], [0.0, 0.0, 29.0]], "added": ["Br 3.00 10.91 15.64", "Br 0.48 2.29 15.34", "Br 4.10 3.03 15.23", "Br 0.02 9.69 13.84", "Br 8.15 7.98 13.43", "Br 0.08 5.47 13.41", "Br 6.08 10.99 13.40", "Br 7.54 3.81 13.39", "Br 3.47 7.81 13.24", "Br 9.90 1.33 12.32", "Br 3.58 4.09 12.05", "Br 5.90 5.96 11.09"], "others": ["Ge 2.49 1.54 14.52", "Ge 2.48 0.99 12.06", "Ge 0.95 10.31 11.80", "Ge 4.93 0.27 11.49", "Ge 8.33 2.84 11.45", "Ge 9.13 8.00 11.34", "Ge 10.79 6.11 11.29", "Ge 2.56 8.54 11.25", "Ge 10.22 9.93 10.24", "Ge 6.79 1.40 10.18", "Ge 9.78 4.28 10.03", "Ge 4.22 9.80 9.98", "Ge 1.33 6.95 9.94", "Ge 1.95 1.91 9.85", "Ge 7.34 7.25 9.82", "Ge 3.65 3.71 9.73", "Ge 8.50 11.30 8.88", "Ge 11.30 2.88 8.69", "Ge 5.62 2.81 8.58", "Ge 5.72 8.54 8.55", "Ge 0.02 8.49 8.55", "Ge 2.86 11.31 8.55", "Ge 2.76 5.61 8.53", "Ge 8.49 5.63 8.45"]}, "run_times": ["r²SCAN+rVV10 relaxation of the starting surface in our DFT code, with other functionals' single points (72 atoms): 644 s on 16 vCPUs (AMD EPYC).", "r²SCAN+rVV10 relaxations of a gas in our DFT code, with other functionals' single points, 8 runs (1 to 5 atoms): 29 to 625 s each on 8 vCPUs (AMD EPYC).", "r²SCAN+rVV10 relaxations with the treatment undone, in our DFT code (72 atoms): 275 s on 16 vCPUs (Intel Xeon Platinum 8488C).", "r²SCAN+rVV10 relaxations of the surfaces that products leave behind, in our DFT code, with other functionals' single points, 2 runs (71 to 80 atoms): 2,861 to 7,351 s each on 16 vCPUs (AMD EPYC, AMD EPYC 9755).", "HSE06 single points in our DFT code, from r²SCAN+rVV10's states (71 atoms): 132 s on one H200.", "basin hopping on the learned potentials PET-MAD-XS and PET-MAD-S (1.6), 2 runs (84 atoms): 1,932 to 2,295 s each on 16 vCPUs (AMD EPYC).", "random changes to structures, with no calculation: 5 s on 4 vCPUs (Intel Xeon).", "relaxations with a learned potential, and not DFT, 3 runs (84 atoms): 1 to 24 s each on one shared H100.", "r²SCAN+rVV10 relaxations of a coverage's candidates in our DFT code, with other functionals' single points, 2 runs (84 atoms): 1,308 to 3,300 s each on 16 vCPUs (AMD EPYC 9755, Intel Xeon).", "HSE06 single points in our DFT code, from r²SCAN+rVV10's states (84 atoms): 200 s on one H100.", "a look for atoms to remove, on the learned potential PET-MAD-S (1.6): 44 s on 16 vCPUs (Intel Xeon)."]}